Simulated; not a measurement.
{"formula": "Hf3SiO8", "space_group": "I-42m", "property": "point defect", "of": {"defect": "Cl on O's site", "site": ["O", "8i", 0.2026, 0.2026, 0.4162]}, "method": {"name": "HSE06 supercell at one k-point, with the atoms held where r²SCAN left them after a search in PBEsol, and corrected for its size", "program": "VASP 6.6.1, with our DFT code for the band gap and the permittivities, and pydefect 0.10.1 for the correction", "known_error": "Twenty donors' levels were 0.13 eV from measured ones on average, but the eight deeper than 0.1 eV were 0.3 off and the worst 1.2."}, "notes": ["Only the nearest neighbours are listed, so longer bonds may be left out.", "The remaining notes are on the crystal's structure and ground state.", "The gap in r²SCAN is typically 20 to 30% too narrow, by our tests."], "caution": "Some of these results are doubtful; see the notes after them.", "structure": {"cell": {"a": 4.934, "c": 10.405}, "sites": [["Hf", "2a", 0, 0, 0], ["Hf", "4d", 0, 0.5, 0.25], ["Si", "2b", 0, 0, 0.5], ["O", "8i", 0.19, 0.19, 0.1614], ["O", "8i", 0.2026, 0.2026, 0.4162]], "relaxed_in": "r²SCAN", "starting_structure": "an ordered model of a disordered alloy, made by putting other elements into a structure from the Materials Project or the Crystallography Open Database and relaxing it with the learned potential PET-OMat"}, "values": {"host_band_gap_eV": 6.32, "stable_charges": [1, 0], "further_charges_may_be_stable": true, "transition_levels": [{"charges": "+1/0", "above_valence_band_eV": null, "below_conduction_band_eV": null}]}, "ground_state": {"method": "r²SCAN", "program": "our DFT code", "energy_above_hull_meV_per_atom": 58, "magnetic_order": "none"}, "notes_on_the_results": {"notes": ["Charges from +1 to −1 were calculated, in a supercell of 96 atoms whose images lie 9.9 Å apart. There, at one mean-value k-point, away from Γ, VASP relaxed eight defect structures with PBEsol, and then, with r²SCAN, the best at each charge that the defect held. A relaxation stops, often at its first step in the second functional, once it is predicted to gain under 4 meV more in the first or 8 meV in the second, and that gain is counted. One that runs out of steps may have up to 50 meV left. The size correction (after Kumagai and Oba) uses a static permittivity of 15 to 22 by axis. Of two sites it is on the one that is lowest at a charge of +1, by 0.89 eV in PBEsol. Its other charges were started only there, and on another site its levels may differ.", "VASP then ran HSE06 on two of the defect's structures and on the perfect cell, with the atoms held. Those are the states that were stable in r²SCAN or might become so, and the hybrid hasn't tested any other charge. The valence-band top is the perfect cell's highest level, moved by r²SCAN's step from its k-point to the true top, and the gap of 6.3 eV is HSE06's by our DFT code. These values leave out spin–orbit coupling, which hardly changes the ground state's gap.", "As the Fermi level rises through the gap, the defect's charge goes from +1 to 0. (+1/0) isn't settled: at a charge of 0, the study in r²SCAN, with self-interaction taken out, traps its electron, and the hybrid binds it less than that study does, and by under 0.6 eV if at all, on a structure from that study. It isn't known whether the defect can turn negative.", "Counting from the valence-band top, the study from r²SCAN's energies, in the same gap, has (+1/0) at 5.51 eV. That study's energy at a charge of 0 isn't plain r²SCAN's, whose self-interaction tends to spread a carrier. The trapped electron's energy is taken from its orbital, as calculated in the same structure without that carrier.", "At a charge of +1, it has 1 Si at 2.30 Å, 3 Hf at 2.51 to 2.65 Å and 8 O at 2.69 to 2.76 Å, where O had 1 Si at 1.66 Å, 3 Hf at 2.25 to 2.48 Å and 8 O at 2.59 to 2.71 Å, and one Si atom has moved 0.9 Å away from the defect's site.", "With self-interaction taken out, the study in r²SCAN traps an electron 0.81 eV from the conduction-band bottom, at a charge of 0. Methods can differ by half an eV or more on such a carrier, even on one structure.", "At a charge of −1 the extra electrons spread widely from each of the search's usual starting structures that settled in PBEsol, whose conduction band lies too low. So three distorted starting structures were relaxed again at a k-point where that band lies 0.14 eV higher. None gave a settled structure with those electrons localised in the gap. A DX centre isn't ruled out.", "These further numbers aren't settled. A state at a charge of 0 isn't counted, since a carrier is bound less than in r²SCAN with its self-interaction taken out. If it is counted, then by HSE06's own states, at +1 and 0, (+1/0) lies 0.49 eV below the conduction-band bottom.", "No starting structure put a second electron into the first one's distortion, so a state with two may lie lower than any here, which would deepen its level or add one.", "HSE06 often makes so wide a gap too narrow, by a few tenths of an eV or, in the widest, by over 2 eV, so levels may lie further from one edge or both than is given, and one just inside the true gap may be missed."]}, "run_times": {"this_property": ["Our DFT code, HSE06 single point with band energies (12 atoms, 75 k-points, bands at 5 k-points): 48 s on 16 vCPUs (AMD EPYC).", "Our DFT code, r²SCAN single point with band energies (12 atoms, 147 k-points, bands at 4 k-points): 10 s on 4 vCPUs (AMD EPYC).", "Our DFT code, r²SCAN DFPT Γ-point phonons, permittivity and Born charges with their ground state (12 atoms, 75 k-points, further k-points of its own for the field's response): 17 s on 16 vCPUs (AMD EPYC).", "pydefect, finite-size charge corrections, 15 runs: 2 to 3 s each on 4 vCPUs, summing to 34 s.", "Its runs, timed or not, include those on the perfect crystal, and the semilocal search for the defect's structures."]}}